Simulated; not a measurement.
{"formula": "NiMn2O4", "space_group": "Fdd2", "property": "effective masses", "method": {"name": "r²SCAN+U without spin–orbit coupling or phonons, as the bare bands' conductivity masses, averaged over each edge's carriers at 300 K", "program": "The DFT code and BoltzTraP2 26.3.1", "known_error": "We have no test on magnets, whose masses depend strongly on the functional and the U."}, "notes": ["A carrier's mass is the harmonic mean over directions.", "The distance to the next band is the least at one k-point, among the states within 0.1 eV of the edge.", "The moments are held in their order, which a real crystal may have lost at 300 K. Another order, even of nearly the same energy, can halve or double a heavy mass.", "These masses can depend strongly on the U, and with the same U two codes differed by a quarter in one of our tests. Real carriers in such a crystal may hop as small polarons, which are left out.", "Coordinates of k are in the reciprocal axes of the conventional cell.", "The remaining notes are on the crystal's structure and ground state.", "In our tests on oxides, the gap in r²SCAN with a U missed measured ones by 0.5 eV on average, and was about as often too wide as too narrow.", "r²SCAN+U can choose the wrong magnetic order, or give one to a crystal that really has none."], "caution": "Some of these results are doubtful; see the notes after them.", "structure": {"cell": {"a": 8.3, "b": 9.401, "c": 7.722}, "sites": [["Ni", "8a", 0, 0, 0], ["Mn", "16b", 0.1168, 0.127, 0.6083], ["O", "16b", 0.0999, 0.115, 0.3593], ["O", "16b", 0.1152, 0.3798, 0.1059]], "relaxed_in": "r²SCAN+U (U = 2.4 eV on Ni and 1.7 eV on Mn)", "starting_structure": "a calculated one from the Materials Project"}, "values": {"electron_mass_mₑ": 1.4, "electron_masses_by_direction_mₑ": {"along c": 0.93, "along a": 1.2, "along b": 5.1}, "electron_density_of_states_mass_mₑ": 2.5, "effective_density_of_conduction_states_at_300_K_per_cm3": 9.8e+19, "conduction_bottom_at": "near k = (0.97, 0.48, 0)", "distance_to_the_next_conduction_band_of_its_spin_eV": 0.02, "hole_mass_mₑ": 3.0, "hole_masses_by_direction_mₑ": {"along b": 1.6, "along a": 3.2, "along c": 15}, "hole_density_of_states_mass_mₑ": 8.5, "effective_density_of_valence_states_at_300_K_per_cm3": 6.2e+20, "valence_top_at": "near k = (0.6, 0.38, 0.07)", "distance_to_the_next_valence_band_of_its_spin_eV": 0.18}, "ground_state": {"method": "r²SCAN+U", "program": "dft", "energy_above_hull_meV_per_atom": 68, "magnetic_order": "antiferromagnetic"}, "notes_on_the_results": {"notes": ["The gap of these bands, 1.49 eV, is well under HSE06's, 2.87, but HSE06 can overstate the gaps of such compounds, so either may be the nearer.", "The remaining notes are on the crystal's structure and ground state.", "The crystal lies 68 meV per atom above another structure of this formula, one built by analogy with a form of NiAl₂O₄, in space group P4_122."]}, "run_times": {"this_property": ["r²SCAN+U single point with band energies, 6 runs (14 atoms, 256 k-points, spin-polarised): from 15 s (bands at 2 k-points) to 87 s (bands at 320 k-points) on 16 vCPUs, summing to 5.8 min.", "BoltzTraP2, band interpolation and Boltzmann transport (14 atoms, 8 bands, 626 irreducible k-points): 14 s on 4 vCPUs (Intel Xeon).", "Together these used 95 vCPU-minutes."]}}